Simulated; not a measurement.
{"material": "β-AlGaO₃/β-Al₀.₂₅Ga₁.₇₅O₃ on β-AlGaO₃(−201)", "family": "junctions of β-Ga₂O₃'s alloys", "design": {"substrate": "beta-AlGaO3", "face": "-201", "first": "beta-AlGaO3", "second": "beta-Al0.25Ga1.75O3"}, "junction": "β-AlGaO₃/β-Al₀.₂₅Ga₁.₇₅O₃ on β-AlGaO₃(−201)", "structure": "β-gallia", "substrate": "β-AlGaO₃", "face": "(−201)", "method": {"program": "dft", "version": "0.2.0 for most permittivities and relaxations of superlattices", "settings": "PAW at 520 eV. Each layer is relaxed in r²SCAN as a strained bulk crystal. Its band edges are those of a dielectric-dependent hybrid, which is PBE0 with its share of exact exchange set once to the inverse of the layer's electronic permittivity in r²SCAN. r²SCAN adds the shifts from a finer k-mesh and from spin–orbit coupling. The potentials at the atoms of an r²SCAN superlattice line up the two layers, whose middles are held while the interfaces relax, and the barriers are the mean of its two interfaces'."}, "check_against_measurements": {"summary": "The barrier for electrons was compared with 10 measured junctions of β-(Al,Ga)₂O₃ on β-Ga₂O₃ (Bhuiyan et al., 2020, 2021 and 2023; Wakabayashi et al., 2018), each a valence offset from photoemission plus measured gaps, with up to 52% Al, which was rounded to eighths. Its mean error was 0.07 eV in a value and 0.12 eV in a change between two junctions, but nine of the ten come from one laboratory and are uncertain by 0.15 to 0.2 eV, and four are on (100), which isn't offered here since its calculated value depends by up to 0.2 eV on where the alloy's cell is cut. The barrier for holes, on which the type of alignment rests, failed its check, and the face's effect, alloys with In or more Al, other substrates and the gaps are unchecked.", "properties": {"barrier for electrons": {"bar": "met", "least_change_taken_as_resolved": "0.2 eV"}}, "failed": {"barrier for holes": "an error in a change of 0.133 eV, against a bar of 0.06 and 0.125 for predicting no change"}}, "warnings": "An alloy is one small ordered cell, the interfaces are undoped, and the atoms don't vibrate. Whether a layer could be grown, or would relax its strain, separate or take another structure, is untested.", "definitions": "The barrier for electrons is the second layer's conduction edge less the first's, and that for holes is the first's valence edge less the second's. Of the four methods, the last is the result, and the only one that the check against measurements speaks of. The substrate only sets the lattice in the plane. Strain is positive under tension, against a lattice that in an alloy is interpolated linearly between calculated ones.", "barriers_from_the_first_layer_into_the_second_eV": {"r²SCAN": {"electrons": -0.609, "holes": -0.026}, "HSE06": {"electrons": -0.576, "holes": -0.035}, "dielectric-dependent hybrid": {"electrons": -0.676, "holes": -0.201}, "that hybrid with spin–orbit coupling": {"electrons": -0.676, "holes": -0.201}}, "calculated_alignment": "straddling (type I)", "layers": [{"material": "β-AlGaO₃", "is_an_ordered_model_of_an_alloy": true, "strains_along_the_cell_vectors_in_the_plane_percent": [0.0, 0.0], "principal_strains_in_the_plane_percent": [0.0, 0.0], "strain_along_the_growth_percent": -0.14, "mean_bonds_A": {"Al–O": 1.932, "Ga–O in tetrahedra": 1.842}, "electronic_permittivity_r2scan": 3.34, "share_of_exact_exchange": 0.299, "orbitals_of_the_edges_r2scan": {"valence": {"O 2p": 0.981, "Ga 4p": 0.007}, "conduction": {"O 2s": 0.309, "O 2p": 0.058, "Al 3s": 0.198, "Ga 4s": 0.426, "Ga 4p": 0.007}}, "gap_eV": {"r²SCAN": 3.95, "HSE06": 5.083, "dielectric-dependent hybrid": 6.335, "that hybrid with spin–orbit coupling": 6.335}, "structure_before_relaxing_A": {"symbols": ["O", "O", "O", "O", "O", "O", "O", "O", "O", "O", "O", "O", "Al", "Al", "Al", "Al", "Ga", "Ga", "Ga", "Ga"], "cell": [[14.462054, 0.0, 0.0], [0.0, 2.974, 0.0], [3.370981, 0.0, 4.613706]], "positions": [[3.233438, 0.0, 1.001174], [10.464465, 1.487, 1.001174], [12.817431, 0.0, 1.015015], [5.586404, 1.487, 1.015015], [8.066489, 0.0, 1.222632], [15.297516, 1.487, 1.222632], [9.766546, 0.0, 3.391074], [2.535519, 1.487, 3.391074], [5.015604, 0.0, 3.598691], [12.246631, 1.487, 3.598691], [14.599597, 0.0, 3.612532], [7.36857, 1.487, 3.612532], [4.937324, 0.0, 0.027682], [12.168351, 1.487, 0.027682], [12.895711, 0.0, 4.586024], [5.664684, 1.487, 4.586024], [14.458297, 0.0, 1.776277], [7.22727, 1.487, 1.776277], [3.374738, 0.0, 2.837429], [10.605765, 1.487, 2.837429]]}, "structure_after_relaxing_A": {"symbols": ["O", "O", "O", "O", "O", "O", "O", "O", "O", "O", "O", "O", "Al", "Al", "Al", "Al", "Ga", "Ga", "Ga", "Ga"], "cell": [[14.462054, 0.0, 0.0], [0.0, 2.974, 0.0], [3.391193, 0.0, 4.607455]], "positions": [[3.250216, -0.0, 0.974133], [10.481243, 1.487, 0.974133], [12.80004, -0.0, 0.975283], [5.569013, 1.487, 0.975283], [8.118379, -0.0, 1.18213], [15.349406, 1.487, 1.18213], [9.734869, 0.0, 3.425325], [2.503841, 1.487, 3.425325], [5.053207, -0.0, 3.632172], [12.284234, 1.487, 3.632172], [14.603032, -0.0, 3.633322], [7.372004, 1.487, 3.633322], [4.919969, -0.0, 0.009762], [12.150996, 1.487, 0.009762], [12.933278, -0.0, 4.597693], [5.702251, 1.487, 4.597693], [14.450998, -0.0, 1.769082], [7.21997, 1.487, 1.769082], [3.40225, -0.0, 2.838372], [10.633277, 1.487, 2.838372]]}}, {"material": "β-Al₀.₂₅Ga₁.₇₅O₃", "is_an_ordered_model_of_an_alloy": true, "strains_along_the_cell_vectors_in_the_plane_percent": [-1.4, -1.62], "principal_strains_in_the_plane_percent": [-1.62, -1.4], "strain_along_the_growth_percent": 1.12, "mean_bonds_A": {"Al–O": 1.929, "Ga–O": 1.981, "Ga–O in tetrahedra": 1.836}, "electronic_permittivity_r2scan": 3.64, "share_of_exact_exchange": 0.274, "orbitals_of_the_edges_r2scan": {"valence": {"O 2p": 0.986, "Ga 3d": 0.007}, "conduction": {"O 2s": 0.317, "O 2p": 0.027, "Al 3s": 0.038, "Ga 4s": 0.6, "Ga 4p": 0.017}}, "gap_eV": {"r²SCAN": 3.315, "HSE06": 4.473, "dielectric-dependent hybrid": 5.458, "that hybrid with spin–orbit coupling": 5.458}, "structure_before_relaxing_A": {"symbols": ["O", "O", "O", "O", "O", "O", "O", "O", "O", "O", "O", "O", "Al", "Ga", "Ga", "Ga", "Ga", "Ga", "Ga", "Ga"], "cell": [[14.462054, 0.0, 0.0], [0.0, 2.974, 0.0], [3.443781, 0.0, 4.714193]], "positions": [[3.249236, 0.0, 1.02298], [10.480263, 1.487, 1.02298], [12.833447, 0.0, 1.037122], [5.60242, 1.487, 1.037122], [8.085781, 0.0, 1.249261], [15.316808, 1.487, 1.249261], [9.820054, 0.0, 3.464932], [2.589027, 1.487, 3.464932], [5.072388, 0.0, 3.67707], [12.303415, 1.487, 3.67707], [14.656599, 0.0, 3.691213], [7.425572, 1.487, 3.691213], [4.937761, 0.0, 0.028285], [12.168788, 1.487, 0.028285], [12.968074, 0.0, 4.685908], [5.737047, 1.487, 4.685908], [14.486325, 0.0, 1.814964], [7.255298, 1.487, 1.814964], [3.41951, 0.0, 2.899229], [10.650537, 1.487, 2.899229]]}, "structure_after_relaxing_A": {"symbols": ["O", "O", "O", "O", "O", "O", "O", "O", "O", "O", "O", "O", "Al", "Ga", "Ga", "Ga", "Ga", "Ga", "Ga", "Ga"], "cell": [[14.462054, 0.0, 0.0], [0.0, 2.974, 0.0], [3.37711, 0.0, 4.723519]], "positions": [[3.28881, 0.0, 0.995449], [10.446986, 1.487, 1.035513], [12.820865, 0.0, 1.056658], [5.562682, 1.487, 0.986998], [8.043434, 0.0, 1.265865], [15.323739, 1.487, 1.241931], [9.722222, -0.0, 3.519414], [2.556039, 1.487, 3.468266], [5.066186, 0.0, 3.640437], [12.235132, 1.487, 3.67119], [14.607373, -0.0, 3.709754], [7.420367, 1.487, 3.721032], [4.945299, -0.0, 0.003105], [12.183218, 1.487, 0.016722], [12.862516, -0.0, 4.725378], [5.686552, 1.487, 4.706644], [14.456704, -0.0, 1.859119], [7.166829, 1.487, 1.86678], [3.417263, 0.0, 2.851262], [10.579429, 1.487, 2.893679]]}}], "superlattice": {"thicknesses_A": {"β-Al₀.₂₅Ga₁.₇₅O₃": 14.2, "β-AlGaO₃": 13.8}, "atoms_held": [1, 4, 7, 10, 13, 16, 19, 22, 25, 28, 31, 34, 37, 40, 43, 46, 49, 52, 55, 58, 61, 64, 67, 70, 73, 76, 79, 82, 85, 88, 91, 94, 97, 100, 103, 106, 109, 112, 115, 118], "structure_before_relaxing_A": {"symbols": ["O", "O", "O", "O", "O", "O", "O", "O", "O", "O", "O", "O", "O", "O", "O", "O", "O", "O", "O", "O", "O", "O", "O", "O", "O", "O", "O", "O", "O", "O", "O", "O", "O", "O", "O", "O", "Al", "Al", "Al", "Ga", "Ga", "Ga", "Ga", "Ga", "Ga", "Ga", "Ga", "Ga", "Ga", "Ga", "Ga", "Ga", "Ga", "Ga", "Ga", "Ga", "Ga", "Ga", "Ga", "Ga", "O", "O", "O", "O", "O", "O", "O", "O", "O", "O", "O", "O", "O", "O", "O", "O", "O", "O", "O", "O", "O", "O", "O", "O", "O", "O", "O", "O", "O", "O", "O", "O", "O", "O", "O", "O", "Al", "Al", "Al", "Al", "Al", "Al", "Al", "Al", "Al", "Al", "Al", "Al", "Ga", "Ga", "Ga", "Ga", "Ga", "Ga", "Ga", "Ga", "Ga", "Ga", "Ga", "Ga"], "cell": [[14.462054, 0.0, 0.0], [0.0, 2.974, 0.0], [5.842855, 0.0, 27.992922]], "positions": [[3.28881, 0.0, 0.995449], [6.66592, 0.0, 5.718968], [10.04303, 0.0, 10.442487], [10.446986, 1.487, 1.035513], [13.824096, 1.487, 5.759032], [2.739152, 1.487, 10.482551], [12.820865, 0.0, 1.056658], [1.735921, 0.0, 5.780177], [5.113031, 0.0, 10.503696], [5.562682, 1.487, 0.986998], [8.939792, 1.487, 5.710517], [12.316902, 1.487, 10.434036], [8.043434, 0.0, 1.265865], [11.420544, 0.0, 5.989384], [14.797654, 0.0, 10.712903], [0.861685, 1.487, 1.241931], [4.238795, 1.487, 5.96545], [7.615905, 1.487, 10.688969], [9.722222, 0.0, 3.519414], [13.099332, 0.0, 8.242933], [16.476442, 0.0, 12.966452], [2.556039, 1.487, 3.468266], [5.933149, 1.487, 8.191785], [9.310259, 1.487, 12.915304], [5.066186, 0.0, 3.640437], [8.443296, 0.0, 8.363956], [11.820406, 0.0, 13.087475], [12.235132, 1.487, 3.67119], [15.612242, 1.487, 8.394709], [4.527298, 1.487, 13.118228], [14.607373, 0.0, 3.709754], [3.522429, 0.0, 8.433273], [6.899539, 0.0, 13.156792], [7.420367, 1.487, 3.721032], [10.797477, 1.487, 8.444551], [14.174587, 1.487, 13.16807], [4.945299, 0.0, 0.003105], [8.322409, 0.0, 4.726624], [11.699519, 0.0, 9.450143], [12.183218, 1.487, 0.016722], [1.098274, 1.487, 4.740241], [4.475384, 1.487, 9.46376], [12.862516, 0.0, 4.725378], [16.239626, 0.0, 9.448897], [5.154682, 0.0, 14.172416], [5.686552, 1.487, 4.706644], [9.063662, 1.487, 9.430163], [12.440772, 1.487, 14.153682], [14.456704, 0.0, 1.859119], [3.37176, 0.0, 6.582638], [6.74887, 0.0, 11.306157], [7.166829, 1.487, 1.86678], [10.543939, 1.487, 6.590299], [13.921049, 1.487, 11.313818], [3.417263, 0.0, 2.851262], [6.794373, 0.0, 7.574781], [10.171483, 0.0, 12.2983], [10.579429, 1.487, 2.893679], [13.956539, 1.487, 7.617198], [2.871595, 1.487, 12.340717], [13.381546, 0.0, 15.14469], [16.772739, 0.0, 19.752145], [5.701878, 0.0, 24.3596], [6.150519, 1.487, 15.14469], [9.541712, 1.487, 19.752145], [12.932905, 1.487, 24.3596], [8.469316, 0.0, 15.14584], [11.860509, 0.0, 19.753295], [15.251702, 0.0, 24.36075], [15.700343, 1.487, 15.14584], [4.629482, 1.487, 19.753295], [8.020675, 1.487, 24.36075], [3.787655, 0.0, 15.352687], [7.178848, 0.0, 19.960142], [10.570041, 0.0, 24.567597], [11.018682, 1.487, 15.352687], [14.409875, 1.487, 19.960142], [17.801068, 1.487, 24.567597], [5.404145, 0.0, 17.595882], [8.795338, 0.0, 22.203337], [12.186531, 0.0, 26.810792], [12.635171, 1.487, 17.595882], [16.026364, 1.487, 22.203337], [19.417557, 1.487, 26.810792], [15.184537, 0.0, 17.802729], [18.57573, 0.0, 22.410184], [7.504869, 0.0, 27.017639], [7.95351, 1.487, 17.802729], [11.344703, 1.487, 22.410184], [14.735896, 1.487, 27.017639], [10.272308, 0.0, 17.803879], [13.663501, 0.0, 22.411334], [17.054694, 0.0, 27.018789], [17.503334, 1.487, 17.803879], [6.432473, 1.487, 22.411334], [9.823666, 1.487, 27.018789], [15.051299, 0.0, 14.180319], [3.980438, 0.0, 18.787774], [7.371631, 0.0, 23.395229], [7.820272, 1.487, 14.180319], [11.211465, 1.487, 18.787774], [14.602658, 1.487, 23.395229], [8.602554, 0.0, 18.76825], [11.993747, 0.0, 23.375705], [15.38494, 0.0, 27.98316], [15.833581, 1.487, 18.76825], [19.224774, 1.487, 23.375705], [8.153913, 1.487, 27.98316], [10.120274, 0.0, 15.939639], [13.511467, 0.0, 20.547094], [16.90266, 0.0, 25.154549], [17.3513, 1.487, 15.939639], [6.280439, 1.487, 20.547094], [9.671632, 1.487, 25.154549], [13.53358, 0.0, 17.008929], [16.924773, 0.0, 21.616384], [5.853912, 0.0, 26.223839], [6.302553, 1.487, 17.008929], [9.693746, 1.487, 21.616384], [13.084939, 1.487, 26.223839]]}, "structure_after_relaxing_A": {"symbols": ["O", "O", "O", "O", "O", "O", "O", "O", "O", "O", "O", "O", "O", "O", "O", "O", "O", "O", "O", "O", "O", "O", "O", "O", "O", "O", "O", "O", "O", "O", "O", "O", "O", "O", "O", "O", "Al", "Al", "Al", "Ga", "Ga", "Ga", "Ga", "Ga", "Ga", "Ga", "Ga", "Ga", "Ga", "Ga", "Ga", "Ga", "Ga", "Ga", "Ga", "Ga", "Ga", "Ga", "Ga", "Ga", "O", "O", "O", "O", "O", "O", "O", "O", "O", "O", "O", "O", "O", "O", "O", "O", "O", "O", "O", "O", "O", "O", "O", "O", "O", "O", "O", "O", "O", "O", "O", "O", "O", "O", "O", "O", "Al", "Al", "Al", "Al", "Al", "Al", "Al", "Al", "Al", "Al", "Al", "Al", "Ga", "Ga", "Ga", "Ga", "Ga", "Ga", "Ga", "Ga", "Ga", "Ga", "Ga", "Ga"], "cell": [[14.462054, 0.0, 0.0], [0.0, 2.974, 0.0], [5.842855, 0.0, 27.992922]], "positions": [[3.257282, -0.0, 0.993604], [6.66592, 0.0, 5.718968], [10.036579, -0.0, 10.450137], [10.406958, 1.487, 1.036892], [13.824096, 1.487, 5.759032], [2.739988, 1.487, 10.47727], [12.822309, -0.0, 1.084137], [1.735921, 0.0, 5.780177], [5.111108, -0.0, 10.502349], [5.5677, 1.487, 1.011893], [8.939792, 1.487, 5.710517], [12.313714, 1.487, 10.426988], [8.087547, 0.0, 1.239448], [11.420544, 0.0, 5.989384], [14.798758, 0.0, 10.707832], [0.912155, 1.487, 1.22396], [4.238795, 1.487, 5.96545], [7.611915, 1.487, 10.678026], [9.719832, -0.0, 3.521383], [13.099332, 0.0, 8.242933], [16.484394, 0.0, 12.953502], [2.557719, 1.487, 3.47277], [5.933149, 1.487, 8.191785], [9.259327, 1.487, 12.928188], [5.060939, -0.0, 3.643396], [8.443296, 0.0, 8.363956], [11.795698, -0.0, 13.073021], [12.228951, 1.487, 3.674978], [15.612242, 1.487, 8.394709], [4.555158, 1.487, 13.084745], [14.610961, 0.0, 3.698522], [3.522429, 0.0, 8.433273], [6.947812, 0.0, 13.145286], [7.42232, 1.487, 3.710628], [10.797477, 1.487, 8.444551], [14.164871, 1.487, 13.148314], [4.930596, -0.0, 0.037252], [8.322409, 0.0, 4.726624], [11.696117, -0.0, 9.449106], [12.158825, 1.487, 0.051773], [1.098274, 1.487, 4.740241], [4.475473, 1.487, 9.45906], [12.863118, 0.0, 4.71936], [16.239626, 0.0, 9.448897], [5.197275, 0.0, 14.13095], [5.68529, 1.487, 4.700555], [9.063662, 1.487, 9.430163], [12.430944, 1.487, 14.1335], [14.491654, 0.0, 1.838896], [3.37176, 0.0, 6.582638], [6.749698, 0.0, 11.296897], [7.204935, 1.487, 1.848549], [10.543939, 1.487, 6.590299], [13.917588, 1.487, 11.295171], [3.413935, -0.0, 2.852423], [6.794373, 0.0, 7.574781], [10.131543, -0.0, 12.310637], [10.575879, 1.487, 2.895838], [13.956539, 1.487, 7.617198], [2.883858, 1.487, 12.330593], [13.416909, 0.0, 15.147374], [16.772739, 0.0, 19.752145], [5.708062, 0.0, 24.353142], [6.194604, 1.487, 15.14203], [9.541712, 1.487, 19.752145], [12.931826, 1.487, 24.364418], [8.47765, 0.0, 15.110924], [11.860509, 0.0, 19.753295], [15.25284, -0.0, 24.362871], [15.696079, 1.487, 15.12058], [4.629482, 1.487, 19.753295], [8.023185, 1.487, 24.368423], [3.743064, -0.0, 15.378384], [7.178848, 0.0, 19.960142], [10.568066, -0.0, 24.571432], [10.972548, 1.487, 15.370926], [14.409875, 1.487, 19.960142], [17.803991, 1.487, 24.57818], [5.405674, 0.0, 17.592026], [8.795338, 0.0, 22.203337], [12.176124, -0.0, 26.822242], [12.634106, 1.487, 17.591675], [16.026364, 1.487, 22.203337], [19.470359, 1.487, 26.797712], [15.189501, 0.0, 17.801201], [18.57573, 0.0, 22.410184], [7.527766, 0.0, 27.036474], [7.959153, 1.487, 17.798218], [11.344703, 1.487, 22.410184], [14.701794, 1.487, 27.054768], [10.269943, -0.0, 17.813682], [13.663501, 0.0, 22.411334], [17.002679, -0.0, 27.029745], [17.500832, 1.487, 17.814111], [6.432473, 1.487, 22.411334], [9.833477, 1.487, 27.037926], [15.066605, 0.0, 14.146209], [3.980438, 0.0, 18.787774], [7.374632, 0.0, 23.395572], [7.847673, 1.487, 14.143482], [11.211465, 1.487, 18.787774], [14.60296, 1.487, 23.400013], [8.603192, -0.0, 18.773899], [11.993747, 0.0, 23.375705], [15.340328, -0.0, 28.024676], [15.835385, 1.487, 18.774849], [19.224774, 1.487, 23.375705], [8.167389, 1.487, 28.004383], [10.089127, -0.0, 15.958398], [13.511467, 0.0, 20.547094], [16.901183, -0.0, 25.164689], [17.314026, 1.487, 15.957148], [6.280439, 1.487, 20.547094], [9.675267, 1.487, 25.172733], [13.537495, 0.0, 17.008444], [16.924773, 0.0, 21.616384], [5.895624, 0.0, 26.212266], [6.305739, 1.487, 17.005164], [9.693746, 1.487, 21.616384], [13.070346, 1.487, 26.23344]]}}, "run_times": ["r²SCAN relaxation of a strained layer in the DFT code (20 atoms): 27 s on 16 vCPUs (Intel Xeon).", "r²SCAN bands and permittivity of a strained layer in the DFT code (20 atoms): 112 s on 16 vCPUs (AMD EPYC).", "r²SCAN, HSE06, dielectric-dependent hybrid and spin–orbit levels of a strained layer in the DFT code (20 atoms): 102 s on 16 vCPUs (AMD EPYC).", "r²SCAN relaxation of a strained layer in the DFT code (20 atoms): 49 s on 16 vCPUs (Intel Xeon).", "r²SCAN bands and permittivity of a strained layer in the DFT code (20 atoms): 52 s on 16 vCPUs (AMD EPYC).", "r²SCAN, HSE06, dielectric-dependent hybrid and spin–orbit levels of a strained layer in the DFT code (20 atoms): 69 s on 16 vCPUs (AMD EPYC).", "r²SCAN relaxation of the superlattice (120 atoms): 75 s on 16 vCPUs (AMD EPYC)."]}